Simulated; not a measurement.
{"formula": "TaCl4", "space_group": "C2/m", "property": "relaxed structure and ground state", "method": {"name": "PBE", "program": "VASP 6.6.1", "in_general": "The crystal is relaxed with density functional theory in VASP, a plane-wave PAW code, using PBE, a GGA functional, with spin. DFT starts from a learned potential's guess (PET-MAD or PET-OMat) where that lies near the starting structure, and from the starting structure too where the guess goes far. A few collinear magnetic orders are tried wherever a moment survives, and the relaxation keeps the starting symmetry unless such an order lowers it. All this is at 0 K, for perfectly ordered crystals, without zero-point energy, spin–orbit coupling, a Hubbard U or long-range dispersion forces. VASP gives the energies, forces and stresses, and our own optimiser moves the atoms and the cell, with the stress corrected for the finite cutoff."}, "caution": "Some of these results are doubtful; see the notes after them.", "structure": {"cell": {"a": 13.601, "b": 6.835, "c": 8.87, "beta": 130.27}, "sites": [["Ta", "4g", 0, 0.2192, 0], ["Cl", "4i", 0.1855, 0, 0.1801], ["Cl", "4i", 0.3396, 0, 0.8443], ["Cl", "8j", 0.0039, 0.2444, 0.264]], "relaxed_in": "PBE", "starting_structure": "a measured one from the Crystallography Open Database", "before_relaxation": {"space_group": "C2/m", "cell": {"a": 11.898, "b": 6.775, "c": 8.145, "beta": 131.53}, "sites": [["Ta", "4g", 0, 0.2203, 0], ["Cl", "4i", 0.2129, 0, 0.1855], ["Cl", "4i", 0.3129, 0, 0.8363], ["Cl", "8j", 0.023, 0.2438, 0.3017]]}}, "values": {"volume_Å3_per_atom": 31.46, "density_g_per_cm3": 3.41, "formation_energy_eV_per_atom": -1.353, "band_gap_eV": 1.24, "least_direct_gap_eV": 1.27, "magnetic_order": "none"}, "measured": ["Measured at an unlisted temperature: a = 11.898 Å, b = 6.775 Å, c = 8.145 Å and β = 131.53° (Zeitschrift für Kristallographie 211, 818, 1996; COD 8103875). The relaxed volume is 28.0% larger. In the measured cell, the relaxed fractional coordinates put every atom within 0.30 Å of its measured place."], "notes_on_the_results": {"notes": ["Relaxed TaCl₄: space group C2/m, which is within 0.1 Å of space group Immm, 10 atoms in the primitive cell, 31.46 Å³ per atom, 3.41 g/cm³", "Neighbours: Ta has 6 Cl (2 at 2.31, 2 at 2.44 and 2 at 2.54 Å) and 1 Ta at 3.00 Å [TaCl₆ octahedron, angles 82 to 104°]. Cl1 has 2 Ta at 2.44 Å (76° apart). Cl2 has 2 Ta at 2.54 Å (98° apart). Cl3 has 1 Ta at 2.31 Å.", "The strongest bonds, judged by their lengths, form chains, and the shortest contact between those is Cl–Cl at 4.26 Å.", "Formation energy: −1.353 eV per atom, from bcc Ta (space group Im-3m) and Cl₂ molecules.", "Magnetism: no moments. No lower state came from starting with parallel or opposed spins.", "Band gap (PBE): 1.24 eV, indirect, from a point near k = (0.67, 0.33, 0) to Γ. The least direct gap is 1.27 eV, at Γ. Here k is in the reciprocal axes of the conventional cell."], "on_the_method": {"caveats": ["Its layers, chains or molecules are all but unbound in this functional, so its volume probably depends on where the relaxation stopped."]}}, "run_times": {"this_calculation": ["VASP, PBE single point, 3 runs (10 atoms, light settings): from 24 s (16 k-points) to 43 s (16 k-points, spin-polarised) on 16 vCPUs, summing to 1.7 min.", "The learned potential PET-OMat, finite-difference Hessian to precondition DFT's relaxation, 3 runs (10 atoms): 7 to 9 s each on 4 vCPUs, summing to 24 s.", "VASP, PBE relaxation, 3 runs (10 atoms): from 88 s (18 k-points, 3 steps) to 3.7 min (24 k-points, 10 steps) on 16 vCPUs (AMD EPYC), summing to 7.4 min.", "VASP, PBE single point with band energies (10 atoms, 36 k-points, bands at 98 k-points): 95 s on 16 vCPUs (Intel Xeon).", "Together these used 2.9 vCPU-hours."]}}